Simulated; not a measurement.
{"formula": "LuCu3Fe4O12", "space_group": "Im-3", "property": "orbital make-up of the electronic states", "method": {"name": "r²SCAN+U (U = 3 eV on Cu and 2.5 eV on Fe), with Löwdin's projections of the states", "program": "our DFT code", "known_error": "In our tests on eleven compounds of Cr to Ni, VASP's U, which acts on other orbitals than our DFT code's, gave the d states 1 to 9 points more of the valence edge, in one made the lowest empty state another band's, and moved the d states' centre up by up to 0.4 eV and the anion's p down by up to 0.6 in the five where those were compared, while another choice of orbitals often changes a share by 10 to 60% of itself."}, "notes": ["Our DFT code projects the states on free atoms' orbitals, made orthogonal by Löwdin's method, and our own script averages over energy, so counts and shares are approximate.", "A shell's centre is the mean energy of the middle 80% of its filled states, over all its element's atoms, and its marks are the means around their 10% and 90% points. Its count includes its share of the bonds, so a formally empty shell has one too.", "What a shell has below the lowest energy that is counted, as in the 2s bands of N, O and F, is left out, so its count can be short.", "Energies are from the valence-band top, and states are counted down to −12 eV. A shell may have gaps between its marks, so its centre is a mean and needn't be a level. Weight in a distant band can pull a mark far out, and the centre too.", "The U lowers the filled states of the shell that it acts on and raises the empty ones, so these figures depend on its size.", "The shares of the highest filled and the lowest empty state are means over any states that are degenerate with them. Those within 0.3 eV can differ, since a flatter band nearby can outweigh that state.", "The rest of the states lies in shells that aren't named, such as most elements' outer s, or in no orbital, as between the atoms. Most metals' empty p shells aren't projected on, so their neighbours' counts and shares take in part of that weight.", "The d shell of Lu is wide enough to take in part of the neighbours' states, so its weight in the filled states can be too high.", "r²SCAN puts Lu's filled 4f levels too high, so their centre is too shallow.", "These states are calculated without spin–orbit coupling, which would split Lu 4f.", "The remaining notes are on the crystal's structure and ground state.", "The measured crystal that matches it was made under high pressure, and may be only metastable at normal pressure.", "In our tests on oxides, the gap in r²SCAN with a U missed measured ones by 0.5 eV on average, and was about as often too wide as too narrow.", "r²SCAN+U can choose the wrong magnetic order, or give one to a crystal that really has none."], "caution": "The crystal's structure or ground state is in some doubt; see the notes after the results.", "structure": {"cell": {"a": 7.353}, "sites": [["Lu", "2a", 0, 0, 0], ["Cu", "6b", 0, 0.5, 0.5], ["Fe", "8c", 0.25, 0.25, 0.25], ["O", "24g", 0, 0.1646, 0.3065]], "relaxed_in": "r²SCAN+U (U = 3 eV on Cu and 2.5 eV on Fe)", "starting_structure": "a measured one from the Crystallography Open Database"}, "values": {"filled_shells": {"Lu 5d": {"electrons_per_atom": 1.1, "centre_eV": -3.3, "lower_mark_eV": -6.4, "upper_mark_eV": -1.0}, "Lu 4f": {"electrons_per_atom": 14.0, "centre_eV": -3.35, "lower_mark_eV": -3.5, "upper_mark_eV": -3.2}, "Cu 3d": {"electrons_per_atom": 9.1, "centre_eV": -3.97, "lower_mark_eV": -5.7, "upper_mark_eV": -2.1}, "Fe 3d": {"electrons_per_atom": 5.6, "centre_eV": -5.52, "lower_mark_eV": -7.0, "upper_mark_eV": -1.5}, "O 2p": {"electrons_per_atom": 5.1, "centre_eV": -3.09, "lower_mark_eV": -6.2, "upper_mark_eV": -0.7}}, "shares_within_0.3_eV_of_the_valence_band_top_percent": {"O 2p": 72, "Fe 3d": 20, "Cu 3d": 4, "the rest": 3}, "shares_within_0.3_eV_of_the_conduction_band_bottom_percent": {"O 2p": 52, "Cu 3d": 33, "Fe 3d": 9, "Lu 5d": 1, "the rest": 4}, "shares_of_the_highest_filled_state_percent": {"O 2p": 72, "Fe 3d": 20, "Cu 3d": 5, "the rest": 3}, "shares_of_the_lowest_empty_state_percent": {"O 2p": 50, "Cu 3d": 35, "Fe 3d": 11, "the rest": 4}}, "ground_state": {"method": "r²SCAN+U", "program": "our DFT code", "energy_above_hull_meV_per_atom": 66, "magnetic_order": "antiferromagnetic"}, "notes_on_the_results": {"notes": ["The remaining notes are on the crystal's structure and ground state.", "Against the structure on which the magnetic orders were first compared, the lowest one's relaxation shifts atoms by up to 0.10 Å.", "The electrons with a U may settle in several states, and this is the lowest that a search found in this cell."]}, "run_times": {"this_property": ["Our DFT code, r²SCAN+U single point with density of states (40 atoms, 4×4×4 k-mesh, 8×8×8 k-mesh for the density of states, spin-polarised): 68 s on 16 vCPUs (AMD EPYC)."]}}